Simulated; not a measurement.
{"formula": "BaErFe4O7", "space_group": "C2", "property": "refractive index and optical absorption", "method": {"name": "r²SCAN+U by independent particles, moved to HSE06's gap, without excitons, local fields, phonons or spin–orbit coupling", "program": "our DFT code", "known_error": "We have no test on magnets or with 4f electrons held in the core, and in our tests on 54 other crystals with direct gaps over 1.2 eV, it missed the refractive index measured below the gap by 3% on average."}, "notes": ["In a magnet one shift for all transitions is crude, and those within an ion's own shell, which colour many such crystals, are missing. The 4f electrons of Er are held in the core, so every transition from or to them is missing, and the real crystal can absorb light below these onsets.", "The onsets share the error of HSE06's gap. In our tests on 44 magnetic insulators of 3d metals, HSE06 missed the measured gap, mostly an edge of absorption, by 0.7 eV on average, and was usually too wide.", "The remaining notes are on the crystal's structure and ground state.", "Er is calculated as trivalent, with its 4f electrons held in the core, so their moment and levels are left out. Its PAW file is pslibrary's, regenerated with an added f projector that was set by agreement with VASP.", "In our tests on oxides, the gap in r²SCAN with a U missed measured ones by 0.5 eV on average, and was about as often too wide as too narrow.", "r²SCAN+U can choose the wrong magnetic order, or give one to a crystal that really has none.", "With a U, an order of the d orbitals can distort a crystal far more than it really does."], "caution": "The crystal's structure or ground state is in some doubt; see the notes after the results.", "structure": {"cell": {"a": 8.521, "b": 9.357, "c": 6.022, "beta": 132.42}, "sites": [["Ba", "2a", 0, 0, 0], ["Er", "2b", 0, 0.7479, 0.5], ["Fe", "4c", 0.0233, 0.354, 0.7465], ["Fe", "4c", 0.2452, 0.6123, 0.2606], ["O", "2a", 0, 0.4788, 0], ["O", "2b", 0, 0.5038, 0.5], ["O", "2b", 0, 0.9839, 0.5], ["O", "4c", 0.2001, 0.2235, 0.4104], ["O", "4c", 0.2004, 0.7703, 0.9988]], "relaxed_in": "r²SCAN+U (U = 2.5 eV on Fe)", "starting_structure": "a calculated one from the Materials Project"}, "values": {"refractive_index_at_long_wavelengths": 2.14, "electronic_permittivity": 4.59, "refractive_index_at_589_nm": 2.68, "refractive_index_at_589_nm_by_polarisation": {"nearly perpendicular to the bc plane": 2.12, "along b": 2.22, "at 3° from c": 3.63}, "birefringence_at_long_wavelengths": 0.282, "birefringence_at_589_nm": 1.506, "abbe_number": null, "onset_of_direct_absorption_at_1_per_μm_eV": 2.05, "onset_above_band_gap_eV": 0.1, "onset_of_direct_absorption_at_10_per_μm_eV": 2.08, "direct_absorption_at_589_nm_per_μm": 15, "efficiency_of_an_ideal_solar_cell_0.5_μm_thick_by_direct_absorption_percent": 20.3}, "ground_state": {"method": "r²SCAN+U", "program": "our DFT code", "energy_above_hull_meV_per_atom": 47, "magnetic_order_without_4f_moments": "antiferromagnetic"}, "notes_on_the_results": {"notes": ["Every transition is moved up by 0.70 eV, which makes the least direct gap 2.05 eV, as in HSE06. The band gap in HSE06 is 1.95 eV, and without phonons nothing is absorbed between the two.", "The transition across r²SCAN+U's least direct gap is weak: its Kane energy 2|p|²/m is 0.14 eV, as a mean over polarisations. No transition at that point up to 3.0 eV higher has a mean Kane energy of 1 eV. But absorption is strong just above that gap, so the transition across the least direct gap doesn't describe the edge.", "Some polarisation reaches 1 per μm at 2.05 eV, and at 2.84 eV all of them do, a spread of 0.79 eV. The first polarisation lies at 10° from c and the last along b, 90° apart.", "Up to 9 eV, the mean ε₂, smoothed by 0.1 eV, has peaks of 2.9 at 2.2 eV, 3.5 at 6.3 eV and 4.3 at 8.6 eV.", "Light of 589 nm lies above the direct gap, so the index there is the real part of a complex one, which we haven't tested and which can change fast with the wavelength. The mean index doesn't rise from 656 nm to 486, where it is 2.42 and 2.06, so it has no Abbe number.", "The mean indices, the absorption, its onsets and the efficiency are from n and k averaged over the three principal polarisations, whose permittivities are the eigenvalues of the complex tensor. The electronic permittivity is the mean of those eigenvalues in the static limit, and so needn't be the mean index squared. At 589 nm the three polarisations have indices of 2.16, 2.22 and 3.64, and coefficients 4πk/λ of 0.95, 1.1 and 44 per μm. The principal polarisations aren't all linear here, so their indices differ from those of linear ones, which give the birefringence. The onsets that are given for single polarisations are for linear ones, which needn't be these. Where the polarisations differ much, a real film or powder can be far from their mean, depending on its grains' size and orientation.", "Sunlight (AM1.5G) offers 15.6 mA/cm² above the band gap of 1.95 eV, of which a film 500 nm thick on a mirror, with no reflection at its front, absorbs 13.4 by direct transitions. With only the radiative loss of a perfect absorber with that gap, a film's efficiency would be 20.3%.", "The remaining notes are on the crystal's structure and ground state.", "The crystal's relaxation began in space group I-4 with 13 atoms in the primitive cell, and didn't keep that symmetry.", "The lowest calculated mixture of competing phases rests on the fitted energy of Fe, with which that metal's compounds are usually off by 0.1 eV for each of its atoms, and seldom by over 0.3. Alloys and other metal-rich compounds of Fe are left out in r²SCAN+U, and one of them might lower the mixture."]}, "run_times": {"this_property": ["Our DFT code, HSE06 single point with band energies (26 atoms, 30 k-points, bands at 4 k-points, spin-polarised): 16 min on 16 vCPUs (AMD EPYC).", "Our DFT code, r²SCAN+U single point with independent-particle optics (26 atoms, 108 k-points, 264 bands, k·p interpolation between the k-points, spin-polarised): 3.6 min on 16 vCPUs (AMD EPYC).", "Our DFT code, r²SCAN+U single point with independent-particle optics (26 atoms, 108 k-points, 1 k-point for the optics, 94 empty bands, spin-polarised): 1.9 min on 16 vCPUs (AMD EPYC).", "Together these used 5.8 vCPU-hours."]}}